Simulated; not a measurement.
{"material": "amorphous SiO₂/largely crystalline HfO₂ with an oxide layer of 75% Yb and 25% Ti", "family": "dipole layers between amorphous silica and largely crystalline hafnia", "design": {"dopant": "Ti", "codopant": "Yb", "share": 75}, "added_cations_1e14_per_cm2": {"Ti": 1.81, "Yb": 5.44}, "method": "Learned potentials made this structure. NEP89 quenched the two films, and PET-MAD relaxed them, and then, with every mass set to 25 u, melted the middle of the stack at 5000 K, held it at 3200 K for 4.5 ps, cooled it to 1400 K in 9 ps and then to 100 K, and relaxed it. r²SCAN in VASP at 420 eV (PAW, Γ point, dipole correction) then relaxed it for up to 12 steps, towards 0.12 eV/Å. Atoms tagged 0 stayed where the potentials put them, and those tagged 2 moved as one body. A threshold shift is the vacuum step of a blank, which is the same stack with a layer of HfO₂, less this stack's. The learned potential is poor for open 4f shells, so it melted Lu in place of Yb, and only the DFT relaxation tells the two apart. There Yb is trivalent, with its 4f electrons held in the core, so their levels are left out of the gap. Our DFT code has no PAW file of Eu, Gd or Yb with 4f in the core, so VASP calculated these cells. The undoped ones are our DFT code's.", "check_against_measurements": "This method missed its check: for six elements, differences between mean shifts were 0.32 V off, where 0.25 was allowed and predicting no change gives 0.44. That supports a large change's direction, and not its size. The other quantities are unchecked. Measured with Ti alone, in other stacks: about +0.25 V for 1 nm of its oxide (Maeng et al., Applied Physics Letters 96, 082905, 2010). No measured shift was compared for Yb.", "limits": "There is no silicon channel, gate metal or fixed charge, and the layer was put at the interface by hand. The potentials have no explicit long-range electrostatics. PET-MAD's energies favour large dipoles more than r²SCAN's do, so it probably exaggerates differences between layers. The slab's free faces can set its gap. The melt's height is fixed by an assumed volume for each oxide, which the added thickness mostly repeats.", "note": "This is one small glass. Its step scatters from glass to glass by 0.6 to 1.2 V, depending on the layer, so only the mean of many is a prediction. A state's shares are of its weight inside VASP's PAW spheres, and another division would give other shares.", "zero_of_the_shifts": "The blank only adds HfO₂ to HfO₂, which should shift nothing, yet its vacuum step lies 0.26 ± 0.05 V from that of the stack with no layer, for an unknown cause. So the zero of these shifts is unsure by about that much, and those from the blank were mostly more negative than the measured ones. This layer's mean shift is negative from the blank and positive from the stack with no layer, so the calculation doesn't show which way it moves a threshold.", "threshold_shift_of_all_cells_V": {"mean": -0.137, "standard_error": 0.068, "cells": 126, "mean_from_the_stack_with_no_layer": 0.123}, "r2SCAN": {"vacuum_step_hafnia_less_silica_eV": -1.016, "slab_gap_eV": 3.127, "highest_filled_state_shares": {"Si": 0.0, "O": 0.92, "Hf": 0.07, "Yb": 0.01, "Ti": 0.0}, "lowest_empty_state_shares": {"Si": 0.0, "O": 0.13, "Hf": 0.05, "Yb": 0.01, "Ti": 0.8}, "threshold_shift_V": -1.067, "largest_force_left_eV_per_angstrom": 0.175, "dopants": {"Ti": {"effective_coordination_number": 3.79, "oxygen_bond_angstrom": 1.823, "share_of_its_oxygens_on_Si": 0.12, "share_of_its_oxygens_on_Hf": 0.88}, "Yb": {"effective_coordination_number": 5.51, "oxygen_bond_angstrom": 2.217, "share_of_its_oxygens_on_Si": 0.42, "share_of_its_oxygens_on_Hf": 0.77}}, "Si_O_Si_bridges": 41, "oxygens_on_one_Si": 14, "O_O_bonds": 0}, "structure_from_the_learned_potentials": {"cell_angstrom": [10.5, 10.5, 29.0], "elements": "Si Si Si O O Si O Si O O O O O Si O Si O Si O O O Si O O Si O O O O O Si Si Si O Si Si O Si O O O O Si O Si O O O O O Si Si O O O Si Si O O O Si O O Si O O O O O O O O Hf O O O Hf O O O O O O O O O O O Hf Hf O O O O Hf O Hf Hf Hf Hf Hf O O O O Hf O Hf O Hf Hf O O O O Hf O O Hf O Hf Hf Hf O O Hf Hf O Hf Hf O O O O Hf O O O O O O O O O O O Yb O O Yb Ti O O O O Yb Ti O Yb O Yb Yb O O O", "tags": "100000100111101010100010000011111100110000011010001111111110111101101000122212212212222111111221112121211212122211211122211221112212212111221221111111111111111111111", "positions_angstrom": [[4.482, 5.092, 11.532], [4.351, 6.326, 8.789], [2.448, 8.462, 7.94], [2.838, 4.144, 6.1], [7.627, 9.33, 5.242], [5.653, 1.527, 7.689], [5.194, 0.662, 8.991], [7.677, 0.293, 5.936], [6.146, 0.677, 6.37], [0.503, 0.822, 13.779], [1.03, 5.924, 9.98], [3.984, 6.113, 10.357], [3.741, 5.311, 12.922], [7.079, 5.138, 6.042], [7.397, 9.608, 15.923], [1.261, 4.443, 6.35], [3.075, 1.21, 10.345], [0.442, 7.311, 6.29], [3.963, 9.38, 10.866], [1.574, 8.473, 6.556], [0.241, 3.421, 5.548], [9.214, 2.897, 5.865], [7.557, 3.647, 10.822], [8.537, 1.519, 5.206], [8.112, 7.9, 5.872], [5.745, 7.101, 8.63], [7.882, 7.853, 7.493], [10.353, 6.924, 7.741], [9.88, 3.908, 9.976], [9.983, 9.004, 15.4], [0.357, 7.218, 9.284], [9.169, 7.424, 11.78], [7.488, 5.219, 11.146], [1.849, 3.456, 10.381], [7.291, 6.694, 8.482], [4.309, 4.074, 6.778], [4.896, 6.842, 17.936], [8.861, 10.162, 15.34], [3.362, 9.729, 8.288], [4.557, 2.524, 7.091], [8.149, 4.062, 5.481], [8.451, 0.153, 7.354], [8.473, 1.536, 8.223], [9.761, 7.733, 10.309], [3.887, 10.478, 9.651], [7.405, 5.312, 7.634], [1.441, 8.403, 9.199], [3.285, 7.091, 7.854], [7.002, 2.208, 8.292], [9.685, 7.836, 5.438], [3.818, 9.26, 12.507], [8.957, 2.808, 10.699], [7.791, 6.215, 9.914], [6.048, 5.465, 11.803], [2.543, 2.351, 12.73], [2.066, 1.189, 13.75], [2.964, 2.605, 11.158], [8.933, 1.465, 9.777], [2.475, 1.264, 15.327], [4.376, 4.826, 8.213], [2.366, 1.27, 16.991], [8.671, 5.786, 12.165], [10.492, 3.768, 14.626], [0.845, 4.382, 9.559], [0.984, 4.418, 7.969], [5.18, 9.676, 13.174], [4.307, 3.517, 11.124], [9.368, 2.627, 7.463], [8.417, 0.14, 13.847], [7.318, 6.586, 5.308], [1.026, 5.926, 5.712], [5.529, 4.662, 5.853], [0.417, 7.991, 17.014], [3.796, 6.467, 21.972], [6.283, 1.22, 23.731], [3.796, 9.966, 21.974], [5.922, 6.422, 19.637], [6.326, 6.467, 21.774], [1.078, 6.463, 21.795], [5.379, 5.257, 15.404], [6.282, 4.718, 23.728], [3.484, 1.213, 23.792], [5.204, 1.514, 20.02], [8.723, 8.214, 23.794], [1.038, 4.713, 23.751], [6.283, 8.223, 23.724], [9.052, 2.96, 21.98], [0.417, 8.188, 20.277], [6.333, 9.695, 19.55], [8.993, 4.964, 18.375], [5.262, 9.825, 17.741], [4.91, 4.706, 20.179], [2.089, 8.163, 15.763], [6.325, 9.974, 21.77], [2.335, 6.464, 23.375], [2.324, 4.427, 19.436], [3.666, 8.416, 17.228], [3.822, 6.336, 14.586], [10.17, 1.212, 22.274], [6.949, 2.695, 19.662], [7.576, 9.965, 23.359], [7.168, 1.438, 17.427], [1.08, 9.965, 21.794], [7.828, 3.464, 14.712], [0.339, 4.176, 17.566], [2.334, 2.962, 23.374], [5.008, 8.254, 20.204], [10.167, 4.711, 22.277], [2.11, 7.585, 18.298], [7.576, 6.464, 23.361], [2.335, 9.964, 23.375], [9.052, 9.962, 21.978], [7.18, 8.023, 18.804], [10.334, 4.783, 20.142], [6.327, 2.963, 21.772], [0.843, 2.964, 19.466], [9.318, 1.066, 15.977], [3.456, 2.39, 17.403], [7.575, 2.961, 23.361], [3.483, 8.214, 23.791], [4.914, 4.716, 22.255], [3.884, 3.047, 19.255], [9.356, 2.139, 14.101], [1.08, 2.958, 21.792], [3.798, 2.965, 21.976], [1.126, 6.405, 19.723], [6.286, 3.644, 16.101], [2.535, 5.307, 15.629], [4.913, 8.218, 22.253], [4.915, 1.216, 22.254], [7.847, 8.288, 11.835], [1.039, 8.215, 23.752], [8.722, 4.711, 23.792], [7.78, 5.254, 16.741], [10.168, 8.214, 22.277], [10.387, 6.257, 15.724], [2.452, 1.739, 19.81], [7.674, 0.707, 19.725], [1.039, 1.216, 23.752], [8.725, 1.21, 23.793], [8.877, 2.97, 18.819], [9.053, 6.464, 21.982], [3.482, 4.716, 23.79], [10.361, 9.573, 18.036], [10.284, 7.602, 12.92], [0.928, 1.655, 17.688], [1.142, 8.807, 13.897], [7.457, 5.031, 19.618], [2.616, 10.29, 13.054], [6.599, 7.203, 16.519], [6.106, 0.505, 16.476], [7.494, 7.174, 14.6], [10.114, 6.658, 18.33], [4.759, 7.947, 15.58], [10.403, 1.172, 20.112], [9.263, 0.919, 18.185], [0.864, 4.72, 15.924], [5.816, 3.438, 18.116], [1.334, 10.132, 19.612], [2.666, 10.25, 17.578], [8.738, 5.514, 14.476], [7.036, 8.969, 13.525], [9.389, 2.466, 12.188], [3.138, 7.906, 13.139], [5.545, 1.849, 15.445]]}, "structure_after_r2SCAN": {"cell_angstrom": [10.5, 10.5, 29.0], "elements": "Si Si Si O O Si O Si O O O O O Si O Si O Si O O O Si O O Si O O O O O Si Si Si O Si Si O Si O O O O Si O Si O O O O O Si Si O O O Si Si O O O Si O O Si O O O O O O O O Hf O O O Hf O O O O O O O O O O O Hf Hf O O O O Hf O Hf Hf Hf Hf Hf O O O O Hf O Hf O Hf Hf O O O O Hf O O Hf O Hf Hf Hf O O Hf Hf O Hf Hf O O O O Hf O O O O O O O O O O O Yb O O Yb Ti O O O O Yb Ti O Yb O Yb Yb O O O", "tags": "100000100111101010100010000011111100110000011010001111111110111101101000122212212212222111111221112121211212122211211122211221112212212111221221111111111111111111111", "positions_angstrom": [[4.485, 5.18, 11.54], [4.351, 6.326, 8.789], [2.448, 8.462, 7.94], [2.838, 4.144, 6.1], [7.627, 9.33, 5.242], [5.653, 1.527, 7.689], [5.208, 0.65, 8.979], [7.677, 0.293, 5.936], [6.146, 0.677, 6.37], [0.557, 1.019, 13.772], [0.986, 5.971, 9.991], [3.959, 6.168, 10.35], [3.778, 5.458, 12.938], [7.079, 5.138, 6.042], [7.396, 10.021, 15.828], [1.261, 4.443, 6.35], [3.092, 1.313, 10.273], [0.442, 7.311, 6.29], [3.914, 9.489, 10.886], [1.574, 8.473, 6.556], [0.241, 3.421, 5.548], [9.214, 2.897, 5.865], [7.58, 3.696, 10.904], [8.537, 1.519, 5.206], [8.112, 7.9, 5.872], [5.745, 7.101, 8.63], [7.882, 7.853, 7.493], [10.353, 6.924, 7.741], [9.837, 3.97, 9.902], [9.914, 9.324, 15.329], [0.335, 7.263, 9.279], [9.096, 7.577, 11.725], [7.502, 5.281, 11.17], [1.836, 3.524, 10.358], [7.291, 6.694, 8.482], [4.309, 4.074, 6.778], [4.913, 7.392, 17.908], [8.872, 10.551, 15.262], [3.362, 9.729, 8.288], [4.557, 2.524, 7.091], [8.149, 4.062, 5.481], [8.451, 0.153, 7.354], [8.473, 1.536, 8.223], [9.726, 7.82, 10.262], [3.869, 10.529, 9.632], [7.405, 5.312, 7.634], [1.436, 8.431, 9.194], [3.285, 7.091, 7.854], [7.002, 2.208, 8.292], [9.685, 7.836, 5.438], [3.83, 9.446, 12.529], [8.978, 2.87, 10.694], [7.822, 6.218, 9.897], [6.052, 5.555, 11.778], [2.583, 2.509, 12.676], [2.114, 1.417, 13.762], [2.983, 2.704, 11.105], [8.925, 1.508, 9.79], [2.501, 1.675, 15.314], [4.376, 4.826, 8.213], [2.412, 1.786, 16.97], [8.655, 5.948, 12.17], [10.62, 4.123, 14.623], [0.818, 4.434, 9.549], [0.984, 4.418, 7.969], [5.219, 9.888, 13.124], [4.323, 3.616, 11.093], [9.368, 2.627, 7.463], [8.439, 0.54, 13.768], [7.318, 6.586, 5.308], [1.026, 5.926, 5.712], [5.529, 4.662, 5.853], [0.419, 8.539, 16.994], [3.857, 7.081, 21.897], [6.344, 1.835, 23.656], [3.857, 10.581, 21.898], [5.955, 7.025, 19.594], [6.386, 7.082, 21.699], [1.139, 7.077, 21.72], [5.501, 5.617, 15.388], [6.343, 5.333, 23.653], [3.544, 1.827, 23.716], [5.225, 2.152, 19.998], [8.784, 8.829, 23.719], [1.098, 5.328, 23.676], [6.344, 8.838, 23.649], [9.113, 3.574, 21.904], [0.445, 8.779, 20.199], [6.341, 10.254, 19.445], [9.037, 5.509, 18.306], [5.32, 10.368, 17.628], [4.995, 5.266, 20.104], [2.05, 8.803, 15.771], [6.386, 10.588, 21.695], [2.396, 7.078, 23.299], [2.372, 5.016, 19.39], [3.659, 8.917, 17.14], [3.955, 6.602, 14.522], [10.231, 1.826, 22.199], [6.967, 3.337, 19.646], [7.637, 10.579, 23.284], [7.278, 2.034, 16.99], [1.14, 10.579, 21.718], [7.952, 3.816, 14.636], [0.393, 4.709, 17.56], [2.395, 3.577, 23.299], [5.034, 8.859, 20.139], [10.228, 5.326, 22.202], [2.137, 8.118, 18.25], [7.636, 7.079, 23.286], [2.395, 10.578, 23.3], [9.113, 10.577, 21.902], [7.2, 8.579, 18.761], [10.366, 5.361, 20.08], [6.388, 3.577, 21.696], [0.909, 3.549, 19.434], [9.441, 1.42, 15.883], [3.458, 2.965, 17.339], [7.636, 3.576, 23.285], [3.544, 8.828, 23.716], [4.975, 5.331, 22.18], [3.926, 3.636, 19.181], [9.487, 2.526, 14.084], [1.141, 3.573, 21.717], [3.859, 3.58, 21.9], [1.151, 6.982, 19.666], [6.416, 3.96, 16.036], [2.629, 5.818, 15.66], [4.974, 8.832, 22.178], [4.976, 1.831, 22.179], [7.765, 8.436, 11.701], [1.1, 8.83, 23.676], [8.782, 5.326, 23.717], [7.898, 5.714, 16.623], [10.229, 8.829, 22.201], [10.495, 6.7, 15.647], [2.498, 2.345, 19.747], [7.612, 1.32, 19.464], [1.1, 1.83, 23.676], [8.786, 1.825, 23.718], [8.846, 3.544, 18.722], [9.114, 7.078, 21.907], [3.543, 5.33, 23.714], [10.375, 10.145, 17.943], [10.157, 7.866, 12.903], [0.966, 2.185, 17.652], [1.09, 9.085, 13.852], [7.484, 5.642, 19.504], [2.683, 10.498, 13.122], [6.581, 7.592, 16.419], [6.111, 0.972, 16.277], [7.478, 7.533, 14.514], [10.143, 7.206, 18.27], [4.724, 8.295, 15.521], [10.417, 1.774, 20.041], [9.292, 1.53, 18.067], [0.955, 5.17, 15.899], [5.886, 3.902, 18.045], [1.346, 10.728, 19.525], [2.739, 10.786, 17.606], [8.805, 5.926, 14.484], [7.137, 9.306, 13.394], [9.54, 2.623, 12.155], [3.135, 8.102, 13.153], [5.456, 2.323, 15.299]]}, "run_times": ["melt and quench of 2 cells with the learned potential PET-MAD, 64 runs (165 atoms): 2,220 to 6,643 s each on 4 vCPUs (AMD EPYC, Intel Xeon).", "r²SCAN relaxation in VASP, 127 runs (165 atoms): 1,233 to 15,288 s each on 16 vCPUs (AMD EPYC, Intel Xeon).", "HSE06 single point in VASP, 4 runs (165 atoms): 1,239 to 1,842 s each on 16 vCPUs (AMD EPYC, Intel Xeon)."]}